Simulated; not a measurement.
{"formula": "CaFeOSe", "space_group": "Pnma", "property": "magnetic ordering temperature, exchange couplings and magnons", "method": {"name": "r²SCAN fit to collinear orders' energies, with a classical Monte Carlo", "program": "The DFT code and UppASD 6.0.2", "known_error": "On insulators in our tests, it came within a quarter of the measured ordering temperature for 8 of 17, and was mostly too high."}, "notes": ["The couplings are from the energies of collinear orders, with the relaxed crystal held. 18 runs were made, in cells of up to 32 atoms. The k-meshes have 16 to 32 points.", "The magnons are from linear spin-wave theory without anisotropy.", "The Curie–Weiss temperature is much rougher than an ordering temperature, and can have the wrong sign where couplings compete.", "A coupling's neighbours are the number of such pairs that an atom of its first site has, on average.", "With the same couplings, quantum spins S would have mean-field and Curie–Weiss temperatures (S + 1)/S times as large as these classical ones.", "For Cr, Mn, Fe and Ni, r²SCAN's couplings are about 1.2 to 2.2 times too strong (judging by Alaei et al., arXiv:2504.15764). Classical spins order too low, which partly hides that in the temperature.", "The remaining notes are on the crystal's structure and ground state.", "r²SCAN can choose the wrong magnetic order, or give one to a crystal that really has none.", "r²SCAN puts the magnetic metals Cr, Fe and Co too low in energy beside many of their compounds, so this crystal's energy above the hull may be too high."], "caution": "Some of these results are doubtful; see the notes after them.", "values": {"neel_temperature_K": 231, "mean_field_temperature_K": 575, "curie_weiss_temperature_K": -466, "model_keeps_the_order": true, "magnon_bandwidth_meV": 82, "fastest_magnon_speed_km_per_s": 30, "slowest_magnon_speed_km_per_s": 8.9, "mean_spins_with_what_they_induce_μB": {"Fe": 4.0}, "chief_couplings": [{"pair": "Fe–Fe", "distance_Å": 3.15, "neighbours": 2, "spins": "opposed", "J_meV": -65.4}, {"pair": "Fe–Fe", "distance_Å": 3.91, "neighbours": 2, "spins": "parallel", "J_meV": 7.9}, {"pair": "Fe–Fe", "distance_Å": 5.02, "neighbours": 4, "spins": "opposed", "J_meV": -0.18}, {"pair": "Fe–Fe", "distance_Å": 5.9, "neighbours": 2, "spins": "opposed", "J_meV": -0.8}, {"pair": "Fe–Fe", "distance_Å": 5.9, "neighbours": 2, "spins": "parallel", "J_meV": -0.4}, {"pair": "Fe–Fe", "distance_Å": 6.99, "neighbours": 4, "spins": "parallel", "J_meV": -0.14}, {"pair": "Fe–Fe", "distance_Å": 7.08, "neighbours": 4, "spins": "parallel", "J_meV": -0.09}, {"pair": "Fe–Fe", "distance_Å": 7.33, "neighbours": 2, "spins": "opposed", "J_meV": -0.7}]}, "structure": {"cell": {"a": 5.897, "b": 3.91, "c": 13.034}, "sites": [["Ca", "4c", 0.2467, 0.25, 0.0818], ["Fe", "4c", 0.1137, 0.25, 0.7928], ["O", "4c", 0.2995, 0.25, 0.6751], ["Se", "4c", 0.2432, 0.25, 0.4029]], "relaxed_in": "r²SCAN", "starting_structure": "a calculated one from the Materials Project"}, "ground_state": {"method": "r²SCAN", "program": "dft", "energy_above_hull_meV_per_atom": 45, "magnetic_order": "antiferromagnetic"}, "notes_on_the_results": {"notes": ["They are fitted to E = −Σ J e·e over pairs of unit vectors, so a positive J favours parallel spins. There are 8 couplings, out to 7.3 Å, which take in those of longer bonds. The fit misses the energies by 0.16 meV per spin, where those energies span 150 meV per spin.", "All of one atom's couplings add up to: Fe +149 meV. In such a sum each counts as positive where it favours this order. In the model, parallel spins lie 135 meV per spin above this order, with the structure held.", "In the model this order is stable against every small turn, so no spiral, canting or other order lies lower.", "In one direction its order has next to no stiffness, since its layers or chains are hardly coupled or since couplings cancel, and a lone layer or chain of such spins never quite orders. So the Monte Carlo's figure is only an estimate: the temperature at which the order spreads across the finite sample that was simulated, or across one of its layers. Whether and where the real crystal orders would depend on its anisotropy and on quantum fluctuations, which are left out.", "The remaining notes are on the crystal's structure and ground state.", "Without a U, the gap in r²SCAN of a compound with moments on an open d shell can be several times too narrow."]}, "run_times": {"this_property": ["r²SCAN single point, 7 runs (spin-polarised): from 23 s (16 atoms, 32 k-points) to 45 s (32 atoms, 18 k-points) on 4 vCPUs (AMD EPYC), summing to 4.3 min.", "r²SCAN single point, 11 runs (32 atoms, spin-polarised): from 11 s (20 k-points) to 38 s (18 k-points) on 16 vCPUs (AMD EPYC), summing to 3.2 min.", "UppASD, classical Heisenberg Monte Carlo temperature scan with the model's ground state and spin waves (4 spins and 44 couplings per cell, supercells of some thousands of spins): 37 s on 16 vCPUs (AMD EPYC).", "Together these used 79 vCPU-minutes."]}}